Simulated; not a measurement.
{"formula": "YV2Fe10", "space_group": "Immm", "property": "magnetocrystalline anisotropy and orbital moments", "method": {"name": "r²SCAN with spin–orbit coupling, in the projected form, by second variation, summed by tetrahedra, without the spins' canting", "program": "dft", "known_error": "On 20 ferromagnetic metals in our tests, given their measured structures and orders, it had the measured easy direction for 16 and the anisotropy constant within a factor of two for 10, but another order can reverse its sign. r²SCAN has no unique form for spins that can tilt. On 60 random magnets with small cells, in the DFT code but with smearing, older PAW data and coarser k-meshes, the spin–orbit part in its multicollinear form, which we trust less, differed from the projected form's by a median of 21%, and had the other sign for 6."}, "notes": ["In the calculated order, spins are parallel out to 2.51 Å, and opposed in all of the Fe4–V pairs at 2.58 Å and in none of the Fe1–Fe3 pairs at 2.64 Å. An element's sites are numbered as they come in the structure. The real crystal's pattern can be another.", "The anisotropy field is 2K/M, the magnetic hardness is √(K/μ₀M²), and the bound on the energy product is for a coercivity as large as that field.", "The anisotropy is for 0 K, and includes the dipolar energy. We haven't tested the orbital moments against measurements.", "The remaining notes are on the crystal's structure and ground state.", "r²SCAN puts the magnetic metals Cr, Fe and Co too low in energy beside many of their compounds, so one that has been made can seem unstable, most of all where that element is among its competing phases.", "r²SCAN can give a metal moments that are too large, or that the real one lacks, and can choose the wrong order."], "values": {"anisotropy_constant_MJ_per_m3": 0.63, "anisotropy_energy_meV_per_magnetic_atom": 0.057, "easy_axis": "c", "hard_axis": "b", "direction_is_clear_of_the_k_point_error": true, "anisotropy_field_T": 1.2, "magnetic_hardness_parameter": 0.67, "bound_on_the_energy_product_kJ_per_m3": 346, "spin_magnetisation_T": 1.32, "orbital_moments_μB": {"spins along c": {"Y": -0.006, "V": -0.034, "Fe1": 0.054, "Fe2": 0.049, "Fe3": 0.045, "Fe4": 0.043}, "spins along a": {"Y": -0.004, "V": -0.029, "Fe1": 0.058, "Fe2": 0.046, "Fe3": 0.053, "Fe4": 0.037}}}, "measured": ["Measured on YFe10V2 (alloy, I4/mmm): saturation moment per atom 1.223 μB (4.2 K, high-field magnetisation extrapolated to zero field).", "Measured on YFe10V2 (ThMn12 type, I4/mmm): saturation moment per atom 1.31 μB (4.2 K).", "Measured on YFe10V2 (ThMn12 type, I4/mmm): saturation moment per atom 1.093 μB (293 K)."], "structure": {"cell": {"a": 4.798, "b": 8.362, "c": 8.707}, "sites": [["Y", "2a", 0, 0, 0], ["V", "4i", 0, 0, 0.3568], ["Fe", "4g", 0, 0.3578, 0], ["Fe", "4h", 0, 0.29, 0.5], ["Fe", "4j", 0.5, 0, 0.2291], ["Fe", "8k", 0.25, 0.25, 0.25]], "relaxed_in": "r²SCAN", "starting_structure": "a calculated one from the Materials Project"}, "ground_state": {"method": "r²SCAN", "program": "dft", "energy_above_hull_meV_per_atom": 63, "magnetic_order": "ferrimagnetic"}, "notes_on_the_results": {"notes": ["Spin–orbit coupling is added to the collinear state by second variation. In r²SCAN the spin moments within atomic spheres are Y −0.33, V −1.94, Fe1 2.87, Fe2 2.81, Fe3 2.63, Fe4 2.52 μB. The magnetic atoms are taken to be those of V, Fe1, Fe2, Fe3 and Fe4.", "The easiest direction is c. Spins along a cost 0.057 meV per magnetic atom more, and along b, the hardest, 0.087. The barrier between the first two is K = 0.63 MJ/m³, to within about 0.01 from the k-points and how they are summed.", "In meV per magnetic atom, the energy along a less that along c is made of +0.0185 from spin–orbit coupling in second variation with smearing, −0.0005 from removing the smearing and +0.0392 from the dipolar fields between the atoms (without a sample's shape). Half the change in each element's spin–orbit energy is Y +0.0016, V +0.0071, Fe +0.0097. That splits what two elements cause together equally between them, and would add up to the first part if second order were exact.", "Orbital moments are means over a site's atoms, projected on orthogonalised (Löwdin) atomic orbitals, in second variation, and positive where parallel to the atom's spin.", "The dipolar part is summed over the spin density of the run without spin–orbit coupling. It leaves out each atom's field on itself, taking an atom to be all the points that lie nearest to it. With touching spheres as the atoms, it would be +0.0399 meV per magnetic atom, in place of +0.0392.", "In its projected form, r²SCAN sees the spin density only along the direction that is being tested, so a tilt of the spins away from that direction has no exchange field. Symmetry lets the spins cant when they lie along some of these directions. The projected form leaves out the energy of that canting, which can exceed the whole anisotropy, and reverse its sign.", "The finest k-mesh has 2,592 points. The directions' energies are summed on it by tetrahedra, which have no smearing but converge more slowly with the k-mesh. The density, the spin and orbital moments and the elements' shares have a Gaussian smearing of 0.1 eV. The PAW data and the cutoff, of 561 eV, are the defaults of the DFT code."]}, "run_times": {"this_property": ["r²SCAN single point (13 atoms, 324 k-points, spin-polarised): 77 s on 8 vCPUs (Intel Xeon).", "NumPy and SciPy, dipolar sum over the spin density: 12 s on 8 vCPUs (Intel Xeon).", "r²SCAN single point with force-theorem magnetic anisotropy, continued from the converged state (13 atoms, 324 k-points, 2,592-point k-mesh for the non-self-consistent bands, spin-polarised): 14 min on 8 vCPUs (Intel Xeon).", "Together these used 2.1 vCPU-hours."]}}